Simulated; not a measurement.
{"formula": "RbGdZnS3", "space_group": "Cmcm", "property": "Mössbauer parameters", "of": {"nucleus": "155Gd"}, "method": {"name": "r²SCAN+rVV10", "program": "dft", "known_error": "In our tests its isomer shifts missed 17 measured ones by 0.02 mm/s on average, of a range of 0.7."}, "notes": ["The parameters are for atoms at rest. Velocities are for the γ ray of 86.5 keV. The coupling is eQVzz, for the ground level's tabulated quadrupole moment Q of +1270 mb (Stone, IAEA, INDC(NDS)-0833, 2021).", "The isomer shift is against a source in SmPd₃, from the density at the nucleus by a straight line that is fitted to the measured shifts of 17 sites. Thirteen of those sites are in closely related silicides, and none is in an oxide. In our tests on three metals, Vzz was 0.4 to 1.6 times the measured one.", "Spin–orbit coupling is left out, which can move the gradients at and beside Gd. In our tests it moved some heavy elements' by next to nothing, and Bi's in Bi₂Se₃ by over half.", "The gradients are those of the magnetic state, whose order, uneven filling of the orbitals or slight distortion can give a site a gradient or an asymmetry that the structure's symmetry forbids.", "The remaining notes are on the crystal's structure and ground state.", "The gap in r²SCAN+rVV10 is typically 20 to 30% too narrow, by our tests.", "r²SCAN+rVV10 can choose the wrong magnetic order, or give one to a crystal that really has none."], "structure": {"cell": {"a": 4.007, "b": 14.465, "c": 10.604}, "sites": [["Rb", "4c", 0, 0.2593, 0.25], ["Gd", "4a", 0, 0, 0], ["Zn", "4c", 0, 0.5402, 0.25], ["S", "4c", 0, 0.9439, 0.25], ["S", "8f", 0, 0.3774, 0.5647]], "relaxed_in": "r²SCAN+rVV10", "starting_structure": "a calculated one from the Alexandria database"}, "values": {"sites": {"Gd": {"isomer_shift_mm_per_s": 0.5, "quadrupole_coupling_mm_per_s": 3.45, "Vzz_1e21_V_per_m2": 7.84, "asymmetry": 0.4, "Vzz_axis": "at 83° to its shortest bond (to S)"}}}, "ground_state": {"method": "r²SCAN+rVV10", "program": "dft", "energy_above_hull_meV_per_atom": 10, "magnetic_order": "antiferromagnetic"}, "notes_on_the_results": {"notes": ["No hyperfine field is given, since in our tests at Eu and Gd its contact part was 3 to 8 times the whole measured field."]}, "run_times": {"this_property": ["r²SCAN+rVV10 single point with electric field gradients (24 atoms, 72 k-points, spin-polarised): 55 s on 16 vCPUs (Intel Xeon)."]}}